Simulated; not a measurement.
{"formula": "CrBr2", "space_group": "C2/m", "property": "band gap and magnetic moments under pressure", "method": {"name": "r²SCAN+U+rVV10 (U = 1 eV on Cr), from cells of slightly less and more volume with the shape and atoms relaxed, at 0 K", "program": "dft", "known_error": "In our tests of r²SCAN on nine mostly stiff crystals without moments, the gap's dE/d ln V was on average 1.0 eV from the measured one and its dE/dP 7 meV per GPa, though a soft crystal's error per GPa can be many times that, and those tests say nothing of a magnet's slopes."}, "notes": ["Its molecules, chains or layers are only weakly bound to one another, so the modulus, and any slope per GPa, is rough.", "The remaining notes are on the crystal's structure and ground state.", "In our tests on five chlorides and bromides, the gap in r²SCAN with a U was up to 1.5 eV too narrow.", "r²SCAN+U+rVV10 can choose the wrong magnetic order, or give one to a crystal that really has none."], "caution": "The crystal's structure or ground state is in some doubt; see the notes after the results.", "values": {"gap_slope_with_pressure_meV_per_GPa": -120, "gap_slope_with_log_volume_eV": 2.07, "least_direct_gap_slope_with_log_volume_eV": 2.07, "log_moment_slope_with_log_volume": 0.07, "hydrostatic_bulk_modulus_GPa": 17.3}, "structure": {"cell": {"a": 7.079, "b": 3.64, "c": 6.235, "beta": 94.61}, "sites": [["Cr", "2a", 0, 0, 0], ["Br", "4i", 0.3511, 0, 0.756]], "relaxed_in": "r²SCAN+U+rVV10 (U = 1 eV on Cr)", "starting_structure": "a calculated one from the Materials Project"}, "ground_state": {"method": "r²SCAN+U+rVV10", "program": "dft", "energy_above_hull_meV_per_atom": 0, "band_gap_eV": 1.62, "magnetic_order": "antiferromagnetic"}, "notes_on_the_results": {"notes": ["With 2% less and more volume (steps of 0.02 in ln V), and the shape and atoms relaxed, in the same magnetic order, the pressure changes by +0.38 and −0.31 GPa, which is a bulk modulus of 17.3 GPa. Each 1% of volume changes a by 0.35%, b by 0.09% and c by 0.57%, and the angles too.", "The r²SCAN+U+rVV10 gap changes by −42 meV when squeezed and by +41 meV when stretched, so dE/d ln V is 2.07 eV and dE/dP is −119.6 meV per GPa.", "The least direct gap changes by −42 meV when squeezed and by +41 meV when stretched, so its dE/d ln V is 2.07 eV and its dE/dP is −119.5 meV per GPa.", "The integral of the spin density's size, which is 1.39 μB per atom, changes by −0.15% when squeezed and by +0.14% when stretched, so d ln m/d ln V is 0.07.", "The remaining notes are on the crystal's structure and ground state.", "The lowest calculated mixture of competing phases rests on the fitted energy of Cr, with which that metal's compounds are usually off by 0.1 eV for each of its atoms, and seldom by over 0.3. Alloys and other metal-rich compounds of Cr are left out in r²SCAN+U+rVV10, and one of them might lower the mixture.", "In its magnetic order, a distortion strains the crystal by up to 0.2% and shifts atoms by up to 0.02 Å, which is averaged out in the structure that is given."]}, "run_times": {"this_property": ["r²SCAN+U+rVV10 relaxation in a fixed cell, 9 runs (12 atoms, 120 k-points, spin-polarised): from 22 s (1 step) to 42 s (4 steps) on 16 vCPUs (AMD EPYC), summing to 4.9 min.", "r²SCAN+U+rVV10 single point with band energies, 3 runs (12 atoms, 120 k-points, bands at 81 k-points, spin-polarised): 17 to 23 s each on 16 vCPUs (AMD EPYC), summing to 61 s.", "Together these used 95 vCPU-minutes."]}}